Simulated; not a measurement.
{"formula": "CsNpZrTe5", "space_group": "Pmma", "property": "relaxed structure and formation energy", "method": {"name": "r²SCAN+rVV10", "program": "dft", "known_error": "On compounds of Pa to Cm in our tests, with or without rVV10, it missed over 50 measured formation enthalpies by 0.07 to 0.08 eV per atom and 147 volumes by 2.2% on average."}, "notes": ["A learned potential took the relaxation's first steps, and DFT finished it. No distortion of lower symmetry was looked for, except any that an order of spins or orbitals brings, so the crystal may be unstable against one.", "The values with spin–orbit coupling rest on a further run, with no atom moved and the spins started along c. All the others leave it out. With Pa to Cm we haven't tested the coupling's effect on the formation energy against measurement, and it can differ much between functionals and between programs.", "The hull is built from a list of measured and predicted phases of these elements, in the same method. Most of those were relaxed by a learned potential and then loosely by DFT, which in a few left the potential's cell as it was.", "In our tests the cohesive energies of 22 transition metals missed by 0.4 eV per atom on average, and a compound carries its elements' errors in proportion.", "In our tests the cohesive energies of Th to Cm missed by up to 1 eV per atom.", "The states at the Fermi level are averaged over about 0.1 eV.", "A label such as Te1 counts that element's sites, in the structure's order.", "The formation energy is relative to bcc Cs, α-Np, ω-Zr (lower in r²SCAN+rVV10 than its usual form) and trigonal Te.", "Our list of phases has no other structure of this formula, so none was compared.", "A partly filled 5f shell has several states in r²SCAN, and a calculation can end in one that is up to 0.1 eV per atom above the lowest, with another gap and another ranking of the magnetic orders. In our tests, r²SCAN's volumes for metals with moments on uranium, plutonium or americium ran from 6% too small to 15% too large.", "The moments on neptunium are the spins alone, without the orbital moment, which opposes the spin and is usually as large or larger. The real moments on neptunium, and their order, may be quite different, and in many such metals they vanish.", "Neptunium has no stable isotope, so this crystal is radioactive.", "DFT can miss strong correlation in the 5f bands of neptunium, so the real states at the Fermi level may be quite different.", "r²SCAN+rVV10 can give a metal moments that are too large, or that the real one lacks, and can choose the wrong order."], "values": {"formation_energy_eV_per_atom": -1.124, "energy_above_hull_meV_per_atom": 18, "cohesive_energy_eV_per_atom": 4.15, "band_gap_eV": 0.0, "states_at_fermi_level_per_eV_per_atom": 0.43, "unenhanced_sommerfeld_coefficient_mJ_per_K2_per_mol_of_atoms": 1.01, "density_g_per_cm3": 6.47, "volume_Å3_per_atom": 35.25, "magnetic_order": "antiferromagnetic", "kind_of_order_is_decided_in_this_method": true, "net_moment_μB_per_formula_unit": 0.0, "formation_energy_with_spin_orbit_eV_per_atom": -1.11, "band_gap_with_spin_orbit_eV": 0.0, "states_at_fermi_level_with_spin_orbit_per_eV_per_atom": 0.44, "dimensions_of_bonding": 3, "is_polar": false, "nearest_neighbours_Å": {"Zr–Te": 2.89, "Np–Te": 3.17, "Te–Te": 3.17, "Cs–Te": 3.91}, "neighbours": {"Cs": "12 Te at 3.91 to 4.11 Å", "Np": "8 Te (6 at 3.17 and 2 at 3.40 Å)", "Zr": "6 Te (2 at 2.89 and 4 at 2.90 Å) and 2 Zr at 3.17 Å [ZrTe₆ octahedron, angles 86 to 94°]", "Te1": "2 Zr at 2.89 Å (66° apart), 2 Np at 3.40 Å and 2 Cs at 4.11 Å", "Te2": "2 Te at 3.17 Å, 2 Np at 3.17 Å and 2 Cs at 4.03 Å", "Te3": "2 Zr at 2.90 Å, 1 Np at 3.17 Å and 3 Cs (2 at 3.91 and 1 at 4.10 Å)"}, "shortest_distances_of_other_pairs_Å": {"Np–Zr": 3.98}, "lowest_mixture_of_other_formulas": [{"formula": "Np2Te5", "space_group": "Cmcm", "share_of_atoms": 0.438, "formation_energy_eV_per_atom": -1.069, "structure_is_by_analogy": true}, {"formula": "Cs2ZrTe3", "space_group": "P2_1/c", "share_of_atoms": 0.375, "formation_energy_eV_per_atom": -1.27, "structure_is_by_analogy": true}, {"formula": "ZrTe2", "space_group": "P-3m1", "share_of_atoms": 0.188, "formation_energy_eV_per_atom": -1.057, "structure_is_from": "the Materials Project"}], "energy_above_that_mixture_meV_per_atom": 18}, "structure": {"cell": {"a": 6.335, "b": 8.222, "c": 10.829}, "sites": [["Cs", "2e", 0.25, 0, 0.2129], ["Np", "2f", 0.25, 0.5, 0.6632], ["Zr", "2b", 0, 0.5, 0], ["Te", "2f", 0.25, 0.5, 0.2238], ["Te", "4h", 0, 0.2448, 0.5], ["Te", "4k", 0.25, 0.247, 0.8837]], "relaxed_in": "r²SCAN+rVV10", "before_relaxation": {"source": "a guess, made by putting other elements into another crystal's structure, and relaxing or resizing it with learned potentials", "space_group": "Pmma", "cell": {"a": 6.355, "b": 8.665, "c": 10.696}, "sites": [["Cs", "2e", 0.25, 0, 0.2164], ["Np", "2f", 0.25, 0.5, 0.6588], ["Zr", "2b", 0, 0.5, 0], ["Te", "2f", 0.25, 0.5, 0.226], ["Te", "4h", 0, 0.252, 0.5], ["Te", "4k", 0.25, 0.2591, 0.8826]]}}, "notes_on_the_results": {"notes": ["Through its 8 Te, Np shares faces with 2 Zr, edges with 2 Np, and corners with 2 Np and 2 Zr. Through its 6 Te, Zr shares faces with 2 Np and 2 Zr, and corners with 2 Np. That count leaves out Cs."]}, "run_times": {"relaxation_and_ground_state": ["The learned potential PET-OMat, first guess at the structure, which DFT may not use (16 atoms): 11 s on 4 vCPUs (AMD EPYC).", "r²SCAN+rVV10 single point (16 atoms, 24 k-points, spin-polarised): 68 s on 4 vCPUs (AMD EPYC).", "r²SCAN+rVV10 single point, 11 runs (spin-polarised, light settings): from 28 s (16 atoms, 96 k-points) to 65 s (32 atoms, 48 k-points) on 16 vCPUs (AMD EPYC), summing to 8.6 min.", "r²SCAN+rVV10 relaxation, 4 runs (spin-polarised): from 3.1 min (16 atoms, 72 k-points, 9 steps) to 6.7 min (32 atoms, 96 k-points, 4 steps) on 16 vCPUs, summing to 18 min.", "r²SCAN+rVV10 single point with band energies (32 atoms, 96 k-points, bands at 64 k-points, spin-polarised): 12 min on 16 vCPUs (Intel Xeon).", "r²SCAN+rVV10 single point with density of states (32 atoms, 30 k-points, 240-point k-mesh for the density of states, spin-polarised): 5.9 min on 16 vCPUs (Intel Xeon).", "r²SCAN+rVV10+SOC single point with density of states (32 atoms, 30 k-points, 240-point k-mesh for the density of states): 98 min on 16 vCPUs (Intel Xeon).", "Together these used 38 vCPU-hours."]}}